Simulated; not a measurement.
{"formula": "Cs3MnF5", "space_group": "I4/mcm", "property": "relaxed structure and formation energy", "method": {"name": "r²SCAN+U (U = 1.7 eV on Mn)", "program": "dft", "known_error": "On oxides and halides with a U in our tests, it missed measured formation enthalpies by 0.03 eV per atom and volumes by 1% on average. Its competing phases and elements may have used any of our builds. Put on one zero, their energies agreed within 0.13 meV per atom in nine of ten, but about one magnetic run in fifty ended in another state."}, "notes": ["A learned potential took the relaxation's first steps, and DFT finished it. No distortion of lower symmetry was looked for, except any that an order of spins or orbitals brings, so the crystal may be unstable against one.", "The hull is built from a list of measured and predicted phases of these elements, in the same method. Most of those were relaxed by a learned potential and then loosely by DFT, which in a few left the potential's cell as it was.", "The energies of the metals with a U, and of O₂, F₂ and Cl₂, each have a shift that is fitted to measured formation enthalpies.", "In our tests on fluorides of Cr and Co, the method favoured the metal's higher valence by about 0.2 eV per metal atom, which bears on the energy above the hull.", "A label such as Cs1 counts that element's sites, in the structure's order.", "The formation energy is relative to bcc Cs, Mn's fitted energy and F₂'s fitted energy.", "Our list of phases has no other structure of this formula, so none was compared.", "In our tests on five chlorides and bromides, the gap in r²SCAN with a U was up to 1.5 eV too narrow. We have tested no fluoride, whose gap may be several eV too narrow.", "r²SCAN+U can choose the wrong magnetic order, or give one to a crystal that really has none."], "caution": "Some of these results are doubtful; see the notes after them.", "values": {"formation_energy_eV_per_atom": -2.91, "energy_above_hull_meV_per_atom": 63, "band_gap_eV": 4.35, "gap_is_direct": false, "least_direct_gap_eV": 4.38, "density_g_per_cm3": 4.44, "volume_Å3_per_atom": 22.8, "magnetic_order": "antiferromagnetic", "kind_of_order_is_decided_in_this_method": false, "net_moment_μB_per_formula_unit": 0.0, "dimensions_of_bonding": 3, "is_polar": false, "nearest_neighbours_Å": {"Mn–F": 1.98, "Cs–F": 2.92}, "neighbours": {"Cs1": "10 F (2 at 3.24 and 8 at 3.30 Å)", "Cs2": "8 F (2 at 2.92, 2 at 2.94 and 4 at 3.24 Å)", "Mn": "4 F at 1.98 Å [MnF₄ tetrahedron, angles 105 to 112°]", "F1": "6 Cs (4 at 2.94 and 2 at 3.24 Å)", "F2": "1 Mn at 1.98 Å and 5 Cs (1 at 2.92, 2 at 3.24 and 2 at 3.30 Å)"}, "shortest_distances_of_other_pairs_Å": {"Cs–Mn": 3.79, "Cs–Cs": 3.94}, "lowest_mixture_of_other_formulas": [{"formula": "Cs2MnF4", "space_group": "I4/mmm", "share_of_atoms": 0.778, "formation_energy_eV_per_atom": -3.004, "structure_is_from": "the Materials Project"}, {"formula": "CsF", "space_group": "Fm-3m", "share_of_atoms": 0.222, "formation_energy_eV_per_atom": -2.867, "structure_is_from": "the Materials Project"}], "energy_above_that_mixture_meV_per_atom": 63}, "structure": {"cell": {"a": 7.955, "c": 12.97}, "sites": [["Cs", "4a", 0, 0, 0.25], ["Cs", "8h", 0.1751, 0.6751, 0], ["Mn", "4b", 0, 0.5, 0.25], ["F", "4c", 0, 0, 0], ["F", "16l", 0.1393, 0.6393, 0.343]], "relaxed_in": "r²SCAN+U (U = 1.7 eV on Mn)", "before_relaxation": {"source": "a calculated one from the Alexandria database", "space_group": "I4/mcm", "cell": {"a": 8.125, "c": 13.243}, "sites": [["Cs", "4a", 0, 0, 0.25], ["Cs", "8h", 0.1804, 0.6804, 0], ["Mn", "4b", 0, 0.5, 0.25], ["F", "4c", 0, 0, 0], ["F", "16l", 0.1371, 0.6371, 0.3431]]}}, "notes_on_the_results": {"notes": ["The lowest orders that were compared lie within 1 meV per magnetic atom of each other, so in this method the crystal would order only below about 10 K, if at all, unless other pairs of spins couple more strongly.", "The relaxed crystal is itself among the listed phases, one from Alexandria.", "The magnetic order is undecided, since the lowest states are too close to rank with confidence.", "The gap depends on the order: in r²SCAN+U and on the same k-points, another state, with a net moment of 5.0 μB per formula unit, has a gap that is 0.22 eV narrower.", "Occupations of the d shells' natural orbitals, out of 1 for each spin, with U = 1.7 eV on Mn: Mn, majority 1.00 × 2, 0.99 × 3 and minority 0.07 × 2, 0.06, 0.04 × 2.", "The band gap is indirect, from the zone-boundary point k = (0, 0, 1) to Γ. The least direct gap lies at Γ. Here k is in the reciprocal axes of the conventional cell."]}, "run_times": {"relaxation_and_ground_state": ["The learned potential PET-OMat, first guess at the structure, which DFT may not use (18 atoms): 10 s on 4 vCPUs (AMD EPYC).", "r²SCAN+U single point, 7 runs (spin-polarised): from 19 s (18 atoms, 3×3×3 k-mesh, light settings) to 52 s (36 atoms, 16 k-points, light settings) on 4 vCPUs (Intel Xeon), summing to 3.6 min.", "r²SCAN+U single point, 5 runs (spin-polarised): from 9 s (36 atoms, 16 k-points, light settings) to 20 s (18 atoms, 5×5×5 k-mesh) on 16 vCPUs, summing to 70 s.", "r²SCAN+U relaxation (18 atoms, 3×3×3 k-mesh, spin-polarised, 6 steps): 16 s on 16 vCPUs (Intel Xeon).", "r²SCAN+U single point with band energies, 2 runs (18 atoms, 5×5×5 k-mesh, spin-polarised): 32 s (bands at 17 k-points) and 36 s (bands at 22 k-points) on 16 vCPUs (Intel Xeon).", "Together these used 56 vCPU-minutes."]}}